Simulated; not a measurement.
{"series": "The Be–Pd system: Hall coefficients", "what_changes": "the structure, and the share of Pd where the formulas differ", "about": "These values are gathered from the members' own records, and the series may have further members that aren't given here. A pair of members is compared in the methods that have both. The methods disagree on it if two put it in opposite orders, each by more than any stated margin, and it's otherwise too close to tell if one is within that margin. Signs are counted likewise. A percentage is null where the mean size is within the margin. Agreement between methods doesn't show that they're right.", "quantities": [{"quantity": "the mean weak-field Hall coefficient at 295 K, for equal mean free paths, in 1e-10 m³/C", "methods_and_checks": ["Plane-wave PAW DFT, on perfect crystals at zero pressure, some of which may really be disordered, or stable only at another pressure or temperature. The main method is r²SCAN. Every method takes the main one's 0 K lattice. The transport is semiclassical, and the scattering isn't calculated: all states are assumed to have equal paths. The mean is a third of the Hall tensor's trace, and is negative for electrons. Our Hall coefficients missed their lab check, which was fixed beforehand for equal paths. In 15 nonmagnetic compounds at room temperature, two of them silicides and none an aluminide, the main method's differed from the measured ones by a median 59%, with one sign wrong, and 5 of 14 elements' signs were wrong too. For equal times the compounds' differed by 57%, with no sign wrong. With the phonons' own scattering they differed by 39%, with no sign wrong, in the 14 that gave a value. Most of the measurements are of films or were read off figures, and three doubtful ones were left out. Other studies of three of our worst misses, which we looked for only afterwards, differ from those used by up to tenfold and lie nearer to ours, so these figures may overstate our errors up to twofold."], "members": [{"member": "PdBe12 (I4/mmm)", "note": "For a field along at least one axis, the Hall coefficient's sign depends on the scattering. In r²SCAN its bands' parts of the mean Hall coefficient for equal paths nearly cancel, so unequal scattering could change even its sign.", "r²SCAN": 2.67, "PBEsol": 3.26, "LAK": 2.31, "HSE06": 3.84, "r²SCAN with spin–orbit coupling": 2.75}, {"member": "PdBe5 (F-43m)", "r²SCAN": 7.37, "PBEsol": 8.44, "LAK": 5.72, "HSE06": 8.65, "r²SCAN with spin–orbit coupling": 7.54}, {"member": "PdBe (Pm-3m)", "note": "Its lattice has imaginary harmonic phonons at 295 K in r²SCAN, PBEsol and RPBE, of up to 2.4i meV. Whether the real crystal keeps this structure wasn't calculated. The mean Hall coefficient's sign depends on the scattering: r²SCAN's for equal paths is the opposite of that for equal times, and so may be wrong.", "r²SCAN": -0.744, "PBEsol": -0.767, "LAK": -0.762, "HSE06": -1.04, "r²SCAN with spin–orbit coupling": -0.76}, {"member": "Pd2Be (I4/mmm)", "note": "For a field along at least one axis, the Hall coefficient's sign depends on the scattering. In r²SCAN its bands' parts of the mean Hall coefficient for equal paths nearly cancel, so unequal scattering could change even its sign.", "r²SCAN": -0.267, "PBEsol": -0.021, "LAK": -0.445, "HSE06": -0.413, "r²SCAN with spin–orbit coupling": -0.295}, {"member": "Pd3Be (Cmcm)", "note": "In HSE06 the program warned of a possible lower state, with a gap or unpaired spins, though true metals can get that warning too. None was searched for.", "r²SCAN": -1.68, "PBEsol": -1.68, "LAK": -1.71, "HSE06": -1.67, "r²SCAN with spin–orbit coupling": -1.67}], "agreement": {"margin": 0.05, "all methods": {"on_each_member's_sign": {"agree": 4, "disagree": 0, "too_close_to_tell": 1}, "on_each_pair's_order": {"agree": 10, "disagree": 0}}, "PBEsol against r²SCAN": {"on_each_member's_sign": {"agree": 4, "disagree": 0, "too_close_to_tell": 1}, "on_each_pair's_order": {"agree": 10, "disagree": 0}, "mean_difference": 0.377, "mean_absolute_difference_as_percent_of_the_mean_size": 15.2, "mean_absolute_difference_in_changes_between_members_as_percent_of_their_mean_size": 12.9}, "LAK against r²SCAN": {"on_each_member's_sign": {"agree": 5, "disagree": 0}, "on_each_pair's_order": {"agree": 10, "disagree": 0}, "mean_difference": -0.447, "mean_absolute_difference_as_percent_of_the_mean_size": 17.6, "mean_absolute_difference_in_changes_between_members_as_percent_of_their_mean_size": 16.7}, "HSE06 against r²SCAN": {"on_each_member's_sign": {"agree": 5, "disagree": 0}, "on_each_pair's_order": {"agree": 10, "disagree": 0}, "mean_difference": 0.404, "mean_absolute_difference_as_percent_of_the_mean_size": 22.8, "mean_absolute_difference_in_changes_between_members_as_percent_of_their_mean_size": 20.8}, "r²SCAN with spin–orbit coupling against r²SCAN": {"on_each_member's_sign": {"agree": 5, "disagree": 0}, "on_each_pair's_order": {"agree": 10, "disagree": 0}, "mean_difference": 0.0432, "mean_absolute_difference_as_percent_of_the_mean_size": 2.4, "mean_absolute_difference_in_changes_between_members_as_percent_of_their_mean_size": 2.3}}}, {"quantity": "the mean weak-field Hall coefficient at 295 K, for equal relaxation times, in 1e-10 m³/C", "methods_and_checks": ["Plane-wave PAW DFT, on perfect crystals at zero pressure, some of which may really be disordered, or stable only at another pressure or temperature. The main method is r²SCAN. Every method takes the main one's 0 K lattice. The transport is semiclassical, and the scattering isn't calculated: all states are assumed to have equal times. The mean is a third of the Hall tensor's trace, and is negative for electrons. Our Hall coefficients missed their lab check, which was fixed beforehand for equal paths. In 15 nonmagnetic compounds at room temperature, two of them silicides and none an aluminide, the main method's differed from the measured ones by a median 59%, with one sign wrong, and 5 of 14 elements' signs were wrong too. For equal times the compounds' differed by 57%, with no sign wrong. With the phonons' own scattering they differed by 39%, with no sign wrong, in the 14 that gave a value. Most of the measurements are of films or were read off figures, and three doubtful ones were left out. Other studies of three of our worst misses, which we looked for only afterwards, differ from those used by up to tenfold and lie nearer to ours, so these figures may overstate our errors up to twofold."], "members": [{"member": "PdBe12 (I4/mmm)", "note": "For a field along at least one axis, the Hall coefficient's sign depends on the scattering. In r²SCAN its bands' parts of the mean Hall coefficient for equal paths nearly cancel, so unequal scattering could change even its sign.", "r²SCAN": 5.64, "PBEsol": 5.85, "LAK": 5.73, "HSE06": 6.3, "r²SCAN with spin–orbit coupling": 5.7}, {"member": "PdBe5 (F-43m)", "r²SCAN": 19.9, "PBEsol": 22.4, "LAK": 17.1, "HSE06": 20.7, "r²SCAN with spin–orbit coupling": 20.4}, {"member": "PdBe (Pm-3m)", "note": "Its lattice has imaginary harmonic phonons at 295 K in r²SCAN, PBEsol and RPBE, of up to 2.4i meV. Whether the real crystal keeps this structure wasn't calculated. The mean Hall coefficient's sign depends on the scattering: r²SCAN's for equal paths is the opposite of that for equal times, and so may be wrong.", "r²SCAN": 0.622, "PBEsol": 0.626, "LAK": 0.645, "HSE06": 0.6, "r²SCAN with spin–orbit coupling": 0.609}, {"member": "Pd2Be (I4/mmm)", "note": "For a field along at least one axis, the Hall coefficient's sign depends on the scattering. In r²SCAN its bands' parts of the mean Hall coefficient for equal paths nearly cancel, so unequal scattering could change even its sign.", "r²SCAN": -0.531, "PBEsol": -0.435, "LAK": -0.608, "HSE06": -0.607, "r²SCAN with spin–orbit coupling": -0.515}, {"member": "Pd3Be (Cmcm)", "note": "In HSE06 the program warned of a possible lower state, with a gap or unpaired spins, though true metals can get that warning too. None was searched for.", "r²SCAN": -1.9, "PBEsol": -2.0, "LAK": -1.88, "HSE06": -1.73, "r²SCAN with spin–orbit coupling": -1.81}], "agreement": {"margin": 0.05, "all methods": {"on_each_member's_sign": {"agree": 5, "disagree": 0}, "on_each_pair's_order": {"agree": 10, "disagree": 0}}, "PBEsol against r²SCAN": {"on_each_member's_sign": {"agree": 5, "disagree": 0}, "on_each_pair's_order": {"agree": 10, "disagree": 0}, "mean_difference": 0.542, "mean_absolute_difference_as_percent_of_the_mean_size": 10.2, "mean_absolute_difference_in_changes_between_members_as_percent_of_their_mean_size": 10.9}, "LAK against r²SCAN": {"on_each_member's_sign": {"agree": 5, "disagree": 0}, "on_each_pair's_order": {"agree": 10, "disagree": 0}, "mean_difference": -0.549, "mean_absolute_difference_as_percent_of_the_mean_size": 10.5, "mean_absolute_difference_in_changes_between_members_as_percent_of_their_mean_size": 11.8}, "HSE06 against r²SCAN": {"on_each_member's_sign": {"agree": 5, "disagree": 0}, "on_each_pair's_order": {"agree": 10, "disagree": 0}, "mean_difference": 0.306, "mean_absolute_difference_as_percent_of_the_mean_size": 6.0, "mean_absolute_difference_in_changes_between_members_as_percent_of_their_mean_size": 4.9}, "r²SCAN with spin–orbit coupling against r²SCAN": {"on_each_member's_sign": {"agree": 5, "disagree": 0}, "on_each_pair's_order": {"agree": 10, "disagree": 0}, "mean_difference": 0.131, "mean_absolute_difference_as_percent_of_the_mean_size": 2.4, "mean_absolute_difference_in_changes_between_members_as_percent_of_their_mean_size": 2.2}}}, {"quantity": "the transverse magnetoresistance at 295 K, in 10 T and for a path of 10 nm, in %", "methods_and_checks": ["Plane-wave PAW DFT, on perfect crystals at zero pressure, some of which may really be disordered, or stable only at another pressure or temperature. The main method is r²SCAN. Every method takes the main one's 0 K lattice. The transport is semiclassical, and the scattering isn't calculated: all states are assumed to have equal paths. It's a mean over three axes at right angles, and has no lab check."], "members": [{"member": "PdBe12 (I4/mmm)", "r²SCAN": 1.5, "PBEsol": 1.4, "LAK": 1.5, "HSE06": 1.3, "r²SCAN with spin–orbit coupling": 1.4}, {"member": "PdBe5 (F-43m)", "r²SCAN": 0.95, "PBEsol": 0.97, "LAK": 1.0, "HSE06": 0.92, "r²SCAN with spin–orbit coupling": 0.96}, {"member": "PdBe (Pm-3m)", "note": "Its lattice has imaginary harmonic phonons at 295 K in r²SCAN, PBEsol and RPBE, of up to 2.4i meV. Whether the real crystal keeps this structure wasn't calculated.", "r²SCAN": 0.71, "PBEsol": 0.73, "LAK": 0.67, "HSE06": 0.83, "r²SCAN with spin–orbit coupling": 0.69}, {"member": "Pd2Be (I4/mmm)", "r²SCAN": 0.35, "PBEsol": 0.42, "LAK": 0.29, "HSE06": 0.3, "r²SCAN with spin–orbit coupling": 0.31}, {"member": "Pd3Be (Cmcm)", "note": "In HSE06 the program warned of a possible lower state, with a gap or unpaired spins, though true metals can get that warning too. None was searched for.", "r²SCAN": 1.5, "PBEsol": 1.5, "LAK": 1.6, "HSE06": 1.5, "r²SCAN with spin–orbit coupling": 1.6}], "agreement": {"margin": 0.01, "all methods": {"on_each_member's_sign": {"agree": 5, "disagree": 0}, "on_each_pair's_order": {"agree": 9, "disagree": 0, "too_close_to_tell": 1}}, "PBEsol against r²SCAN": {"on_each_member's_sign": {"agree": 5, "disagree": 0}, "on_each_pair's_order": {"agree": 9, "disagree": 0, "too_close_to_tell": 1}, "mean_difference": 0.002, "mean_absolute_difference_as_percent_of_the_mean_size": 4.2, "mean_absolute_difference_in_changes_between_members_as_percent_of_their_mean_size": 11.7}, "LAK against r²SCAN": {"on_each_member's_sign": {"agree": 5, "disagree": 0}, "on_each_pair's_order": {"agree": 9, "disagree": 0, "too_close_to_tell": 1}, "mean_difference": 0.01, "mean_absolute_difference_as_percent_of_the_mean_size": 5.0, "mean_absolute_difference_in_changes_between_members_as_percent_of_their_mean_size": 13.3}, "HSE06 against r²SCAN": {"on_each_member's_sign": {"agree": 5, "disagree": 0}, "on_each_pair's_order": {"agree": 9, "disagree": 0, "too_close_to_tell": 1}, "mean_difference": -0.032, "mean_absolute_difference_as_percent_of_the_mean_size": 8.0, "mean_absolute_difference_in_changes_between_members_as_percent_of_their_mean_size": 22.3}, "r²SCAN with spin–orbit coupling against r²SCAN": {"on_each_member's_sign": {"agree": 5, "disagree": 0}, "on_each_pair's_order": {"agree": 9, "disagree": 0, "too_close_to_tell": 1}, "mean_difference": -0.01, "mean_absolute_difference_as_percent_of_the_mean_size": 5.4, "mean_absolute_difference_in_changes_between_members_as_percent_of_their_mean_size": 14.6}}}]}